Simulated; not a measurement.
{"formula": "KLi3PbO4", "space_group": "P-1", "property": "surface energy and band edges", "of": {"face": "(0 1 0)", "termination": "K, with O at 0.71 Å beneath it as cut"}, "method": {"name": "r²SCAN on a slab, with HSE06 for the band edges that are marked so", "program": "dft", "known_error": "In our tests on ten faces, ionisation energies were on average 0.4 eV off in HSE06 and 0.8 in r²SCAN, and up to 1.1 and 1.7 too low (MgO), and seven faces' affinities 0.3 and 0.4 eV off on average, and up to 0.9 and 1.2; the surface energy is untested."}, "notes": ["The cut parts a slightly buckled plane of atoms, and a face that ends in the whole plane can have very different values.", "The cut breaks 20.3 K–O (2.84 to 3.23 Å), 5.1 Li–O (2.00 Å) and 5.1 Pb–O (2.31 Å) bonds per nm², for the two new faces together.", "The slab is bare and stoichiometric. A learned potential (PET-OMat) chose its cut and starting positions, from which r²SCAN relaxed it, with its middle held. A reconstruction may have been missed.", "The remaining notes are on the crystal's structure and ground state.", "The gap in r²SCAN is typically 20 to 30% too narrow, by our tests."], "values": {"surface_energy_J_per_m2": 0.54, "ionisation_energy_eV": 4.51, "electron_affinity_eV": 2.41, "ionisation_energy_hse06_eV": 5.09, "electron_affinity_hse06_eV": 2.09, "gap_at_face_eV": 2.09, "tensile_surface_stress_averaged_over_directions_N_per_m": 0.8, "outer_atoms_move_out_from_slab_middle_A": {"K": -0.06}}, "structure": {"cell": {"a": 5.934, "b": 5.919, "c": 6.942, "alpha": 71.9, "beta": 73.08, "gamma": 88.25}, "sites": [["K", "2i", 0.011, 0.4888, 0.25], ["Li", "2i", 0.1279, 0.0514, 0.0927], ["Li", "2i", 0.1644, 0.0661, 0.5531], ["Li", "2i", 0.4607, 0.6834, 0.8452], ["Pb", "2i", 0.4936, 0.2435, 0.7037], ["O", "2i", 0.1719, 0.8807, 0.3657], ["O", "2i", 0.2328, 0.9397, 0.8327], ["O", "2i", 0.3281, 0.3446, 0.9702], ["O", "2i", 0.3615, 0.3622, 0.4353]], "relaxed_in": "r²SCAN", "starting_structure": "a measured one from the Crystallography Open Database", "slab": {"atoms": 54, "thickness_A": 16.8, "surface_cell": {"a": 5.93, "b": 6.94, "gamma": 106.9}}}, "ground_state": {"method": "r²SCAN", "program": "dft", "energy_above_hull_meV_per_atom": 0, "magnetic_order": "none"}, "notes_on_the_results": {"notes": ["The values leave out spin–orbit coupling, which takes the crystal's gap from 2.09 to 2.11 eV, and can move both band edges."]}, "run_times": {"this_property": ["The learned potential PET-OMat, first guess at the structure, which DFT may not use (18 atoms): 8 s on 4 vCPUs (AMD EPYC).", "The learned potential PET-OMat, screening and relaxations of candidate slabs, 3 runs (at most 128 atoms): from 2.0 min (1 face) to 7.3 min (21 faces) on 16 vCPUs (Intel Xeon), summing to 12 min.", "r²SCAN relaxation in a fixed cell (36 atoms, 9 k-points, cell with vacuum, 5 steps): 42 s on 4 vCPUs (AMD EPYC).", "r²SCAN relaxation in a fixed cell, 5 runs (cell with vacuum): from 15 s (54 atoms, 9 k-points, 4 steps) to 87 s (162 atoms, 6 k-points, 6 steps) on 16 vCPUs, summing to 4.4 min.", "r²SCAN single point, 9 runs: from 5 s (18 atoms, 160 k-points) to 2.9 min (162 atoms, 8 k-points, cell with vacuum) on 16 vCPUs, summing to 6.9 min.", "r²SCAN single point, 3 runs: from 9 s (18 atoms, 60 k-points) to 32 s (36 atoms, 6 k-points, cell with vacuum) on 4 vCPUs, summing to 50 s.", "r²SCAN single point with band energies, 3 runs (cell with vacuum): from 30 s (54 atoms, 12 k-points, bands at 29 k-points) to 5.1 min (162 atoms, 8 k-points, bands at 17 k-points) on 16 vCPUs (Intel Xeon), summing to 8.4 min.", "r²SCAN single point with band energies, 2 runs (18 atoms, bands at 1 k-point): 12 s (36 k-points) and 14 s (48 k-points) on 4 vCPUs (Intel Xeon).", "HSE06 single point with band energies (18 atoms, 48 k-points, bands at 3 k-points): 25 s on 16 vCPUs (Intel Xeon).", "HSE06 single point, 3 runs (cell with vacuum): from 26 s (36 atoms, 6 k-points) to 6.2 min (108 atoms, 4 k-points) on 16 vCPUs, summing to 7.8 min.", "Together these used 11 vCPU-hours.", "These runs were for 3 cuts of its faces together."]}}